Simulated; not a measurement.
{"formula": "ZrS2", "space_group": "P-3m1", "property": "dielectric response", "method": {"name": "r²SCAN perturbation theory for the field, and r²SCAN+rVV10 finite displacements for the vibrations, at 0 K", "program": "dft", "known_error": "In our tests against measurements, in r²SCAN, electronic permittivities over 5, in transition metals' compounds, were typically 16% too high (12 crystals), and static ones from 20 to 40 were 16% off (20, mostly measured at room temperature)."}, "notes": ["In our tests on crystals that have gaps under 1.5 eV and no Pb or Bi, the electronic permittivity was up to 40% off.", "The indices and the reflectance, at normal incidence, hold well below the gap and above the vibrations, and the polarisability is by Clausius and Mossotti's relation. A single permittivity is a mean over directions, and the single index and the reflectance follow from the mean electronic permittivity. The principal indices are listed lowest first, and the birefringence is their spread.", "Tensors have x along a and y in the plane of a and b, and a Born tensor is that of the atom at its site's listed position, with a row for each direction of the field.", "The listed frequencies are harmonic, at Γ and transverse, with each degenerate set given once. Stability away from Γ wasn't calculated.", "The remaining notes are on the crystal's structure and ground state.", "A crystal with this formula and space group has been made, but this one began from another, predicted structure, and needn't have the same arrangement of atoms.", "The gap in r²SCAN+rVV10 is typically 20 to 30% too narrow, by our tests."], "structure": {"cell": {"a": 3.674, "c": 5.862}, "sites": [["Zr", "1a", 0, 0, 0], ["S", "2d", "1/3", "2/3", 0.2461]], "relaxed_in": "r²SCAN+rVV10", "starting_structure": "a guess, made by putting other elements into another crystal's structure, and relaxing or resizing it with learned potentials"}, "values": {"static_permittivity": 30.0, "electronic_permittivity": 8.09, "ionic_permittivity": 22.0, "refractive_index": 2.85, "principal_refractive_indices": [2.256, 3.098, 3.098], "birefringence": 0.842, "reflectance_below_the_gap": 0.23, "electronic_polarisability_Å3_per_formula_unit": 11.5, "static_permittivity_tensor": [[42.2, 0, 0], [0, 42.2, 0], [0, 0, 5.78]], "electronic_permittivity_tensor": [[9.6, 0, 0], [0, 9.6, 0], [0, 0, 5.09]], "born_charges_e": [{"site": "Zr", "mean": 5.16, "tensor": [[6.75, 0, 0], [0, 6.75, 0], [0, 0, 1.98]]}, {"site": "S", "mean": -2.58, "tensor": [[-3.38, 0, 0], [0, -3.38, 0], [0, 0, -0.99]]}], "infrared_active_frequencies_cm-1": [163, 328], "permittivity_that_each_adds": [21.7, 0.23], "other_optical_frequencies_cm-1": [255, 322], "highest_polar_longitudinal_frequency_cm-1": 350}, "measured": ["Measured: electronic permittivity 9.23 (in the basal plane, infrared reflectivity).", "Measured: highest zone-centre phonon 334 cm⁻¹ (1T trigonal, 300 K, micro-Raman spectroscopy).", "Measured: highest zone-centre phonon 335 cm⁻¹ (Raman at room temperature).", "Measured: highest zone-centre phonon 332.7 cm⁻¹ (1T trigonal (phase I), powder, Raman scattering).", "Measured: refractive index 1.74 (along c).", "Measured: refractive index 3.14 (in the basal plane).", "Measured: static permittivity 34.5 (CdI2 type, in the basal plane, 298 K, infrared reflectance).", "Measured: static permittivity 34.5 (CdI2 type, in the basal plane, 298 K, from oscillator fit to reflectance, infrared reflectance)."], "ground_state": {"method": "r²SCAN+rVV10", "program": "dft", "energy_above_hull_meV_per_atom": 0, "magnetic_order": "none"}, "notes_on_the_results": {"notes": ["Of the 22.0 that the ions add to the mean permittivity, 21.7 comes from the vibration at 163 cm⁻¹ (kinetic energy 59% S and 41% Zr). The polar vibrations' mean frequency, weighted by what each adds and taken over inverse squares, is 164 cm⁻¹.", "The lowest optical vibration's kinetic energy is 59% S and 41% Zr, and the highest one's 59% S and 41% Zr.", "The structure's symmetry forbids piezoelectricity.", "The remaining notes are on the crystal's structure and ground state.", "The crystal's relaxation began in space group P-3m1 with 9 atoms in the primitive cell, and ended within 0.03 Å of a smaller cell in that group."]}, "run_times": {"this_property": ["r²SCAN+rVV10 finite-difference Γ-point phonons with their ground state (3 atoms, 288 k-points): 19 s on 4 vCPUs (AMD EPYC).", "r²SCAN DFPT permittivity and Born charges with their ground state (3 atoms, 288 k-points, further k-points of its own for the field's response): 18 s on 4 vCPUs (AMD EPYC).", "Together these used 2.5 vCPU-minutes."]}}